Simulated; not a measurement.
{"material": "amorphous Si₃N₄", "defect": "Co in place of Si", "method": "These results are calculated by density functional theory, in the hybrid HSE06 unless a key names another functional. The film is modelled by 6 periodic cells, with no surface, which were chosen from 32 for a low energy, a wide gap and few dangling bonds. First learned NEP potentials quenched them from the melt at about 20 K/ps and a chosen density, with springs against gas molecules, and the learned PET-MAD-S 1.6 annealed those. r²SCAN then aged each by keeping whichever of over 100 local disturbances lowered it, and r²SCAN+rVV10 relaxed it to zero stress. Plain r²SCAN then relaxed its atoms once more. Each site is a random Si atom of a cell. The film only relaxes about the defect, and isn't melted or annealed with it, so an impurity that was there during growth may be bonded otherwise. Our plane-wave PAW DFT code relaxed each charge at fixed volume and spin, first in r²SCAN (500 eV) from distorted starts and from the neighbouring charges' structures, and then in HSE06 (450 eV) from the best of those, at Γ. Spin–orbit coupling and zero-point motion are left out. Charged cells have Kumagai and Oba's correction, and vertical levels that of Gake et al., both in our own code, with the film's dielectric constants from perturbation theory in r²SCAN, at Γ in one to three of its cells.", "known_error": "In our tests, mostly on vacancies, H and main-group guests in oxides and nitrides, a site's thermodynamic level in HSE06 moved by 0.05 eV in VASP at the same structures (root mean square), by 0.2 in a cell four times as large, and by 0.2 with 60% more starts, which moved a mean of six sites by 0.1. Most hardly moved, and a few by 1 eV or more. Those starts moved HSE06's vertical levels by 0.4 eV, and formation energies in both HSE06 and r²SCAN by 0.2, apart from two sites in Si₃N₄. Where we compared them, HSE06's gaps of such cells lay from about 1.5 eV under measured ones (SiO₂ and AlN) to about 1 over (Nb₂O₅), so whether a level near an edge is in a real film's gap isn't settled.", "check_against_measurements": "We found no measured level of an identified defect in an amorphous nitride. In HSE06, eleven vertical levels in amorphous oxides were 0.9 eV from measured absorption, photoemission and detrapping energies (root mean square), which misses our bar of 0.6, though an absorption also has the attraction that these leave out. The error in a change was 1.2 eV, against 2.1 for predicting none. HSE06's thermodynamic levels in two silicate glasses failed against redox potentials in melts: under 80% of pairs were in order, and changes were worse than predicting none. A melt compensates each charge and these cells don't, and the errors follow the defect's charge, by about 1 eV for each unit.", "definitions": "A level is the Fermi level at which two relaxed charges are equal in energy, whatever barrier lies between them. A vertical level keeps the atoms of its first charge, and has no attraction between electron and hole. Each method's edges are its own highest filled and lowest empty levels of the same cell with nothing added. They can be tail states, and they and the film's own traps can lie on the miscoordinated atoms that a fast quench leaves. U is the level at which a charge gains an electron less that at which it loses one. It is given only at sites where every carrier is on or beside the defect, and the spin on the Co changes in both steps with no bond between anions made or broken, so its mean needn't be the difference of the mean levels. A carrier counts as spread if under about half of it lies in a sphere of 15 atoms' volume. So small a cell can't hold a shallow, hydrogen-like state. A state with no unpaired electron is spin-restricted. Each method has its own state of each charge, which is the lowest that it found, except that one with a spread carrier has to be 0.7 eV lower to count, and one with a carrier trapped elsewhere 0.5 eV. Charges that weren't tried can be lower, as the film itself can trap further carriers. A bond is any contact within 0.45 Å of the covalent radii's sum that no third atom bridges at over 80°. Formation energies have the Fermi level at the method's own valence edge, and exchange atoms with fcc Co and Si. They leave out what the glass itself gained, where undoing the defect shows a gain. If the Co held all the change, its formal valence would be the charge plus 4. An atom's spin or share is that in its Voronoi cell.", "charges_tried": ["+1", "0", "−1", "−2", "−3"], "site": "2 of 6", "place_angstrom": [3.22, 4.07, 4.69], "bonds_of_the_Si_that_was_there_in_r2scan": "N at 1.72, N at 1.73, N at 1.74, N at 1.74 Å", "the_host_cells_atoms_by_number_of_bonds_in_r2scan": {"N": {"2": 1, "3": 60, "4": 3}, "Si": {"4": 46, "5": 2}}, "structure_before_relaxing_made_from_the_r2scan_host": {"lattice_angstrom": [[10.619, -0.158, -0.106], [-0.158, 10.69, -0.141], [-0.106, -0.141, 10.479]], "positions_angstrom": {"N1": [0.55, 4.46, 7.62], "N2": [4.6, 6.64, 1.6], "N3": [0.06, 0.04, 9.48], "N4": [8.17, 7.61, 5.54], "N5": [5.01, 1.41, 7.91], "N6": [9.99, 6.92, 7.73], "N7": [3.79, 0.19, 2.84], "N8": [1.54, 6.43, 2.78], "N9": [5.34, 2.45, 2.53], "N10": [9.63, 4.79, 9.61], "N11": [8.57, 9.39, 0.23], "N12": [2.85, 2.61, 3.83], "N13": [8.96, 4.4, 1.33], "N14": [6.06, 8.9, 1.23], "N15": [9.39, 5.34, 3.94], "N16": [0.97, 1.73, 7.36], "N17": [8.9, 1.53, 7.37], "N18": [7.3, 2.91, 9.3], "N19": [1.65, 4.62, 5.12], "N20": [2.07, 8.1, 8.61], "N21": [0.48, 9.07, 1.73], "N22": [0.34, 3.34, 2.8], "N23": [2.88, 5.61, 7.9], "N24": [4.03, 3.67, 6.18], "N25": [1.42, 6.94, 6.08], "N26": [4.28, 9.87, 5.14], "N27": [3.47, 9.45, 0.34], "N28": [5.15, 1.53, 4.97], "N29": [1.36, 10.52, 4.1], "N30": [-0.05, 8.21, 4.43], "N31": [8.09, 2.64, 3.16], "N32": [10.11, 2.69, 4.92], "N33": [9.4, 1.93, 0.3], "N34": [3.03, 3.09, 8.62], "N35": [6.72, 2.96, 6.47], "N36": [8.3, 8.12, 2.8], "N37": [1.63, 1.11, 1.49], "N38": [6.93, 7.29, 7.66], "N39": [3.98, 5.3, 3.74], "N40": [2.85, 8.22, 4.15], "N41": [4.43, 7.19, 9.51], "N42": [4.89, 9.41, 8.45], "N43": [5.58, 4.73, 8.1], "N44": [5.77, 7.71, 4.06], "N45": [2.2, 6.57, 0.4], "N46": [4.1, 1.62, 0.25], "N47": [9.72, 0.06, 5.54], "N48": [6.36, 5.55, 5.37], "N49": [7.35, 0.08, 9.34], "N50": [6.81, -0.2, 6.52], "N51": [6.74, 5.3, 2.7], "N52": [0.83, 9.57, 6.78], "N53": [9.88, 0.44, 2.74], "N54": [7.0, 0.95, 1.13], "N55": [2.98, 3.95, 1.55], "N56": [4.83, 7.48, 6.45], "N57": [7.17, 5.92, -0.07], "N58": [9.87, 6.99, 0.83], "N59": [8.34, 4.55, 7.32], "N60": [5.41, 4.22, 0.36], "N61": [8.78, 9.35, 7.65], "N62": [2.68, 0.18, 8.81], "N63": [6.59, 10.54, 3.47], "N64": [0.72, 2.88, 10.04], "Si65": [0.19, 9.79, 5.16], "Si66": [4.62, 8.1, 0.63], "Si67": [0.58, 10.62, 2.52], "Si68": [3.36, 0.32, 1.18], "Si69": [1.91, 2.86, 2.38], "Si70": [5.16, 2.37, 6.41], "Si71": [6.01, 0.01, 8.06], "Si72": [8.54, 7.73, 7.23], "Si73": [5.89, 0.03, 5.09], "Si74": [6.84, 1.52, 2.72], "Si75": [4.31, 8.19, 5.04], "Si76": [7.69, 1.59, 10.31], "Si77": [8.51, -0.06, 6.72], "Si78": [5.98, 5.63, 1.19], "Si79": [5.6, 5.83, 3.87], "Si80": [3.21, 9.35, 9.07], "Si81": [0.13, 4.29, 4.31], "Si82": [1.45, 7.29, 4.33], "Si83": [6.7, 8.83, 2.92], "Si84": [3.69, 1.57, 9.02], "Si85": [9.71, 1.98, 3.33], "Si86": [8.93, 9.93, 9.21], "Si87": [9.95, 3.58, 0.15], "Si88": [8.23, 4.39, 2.87], "Si89": [1.65, 5.39, 6.66], "Si90": [4.47, 3.08, 1.15], "Si91": [3.94, 4.32, 7.79], "Si92": [1.3, 3.11, 8.44], "Si93": [10.22, 1.64, 6.21], "Si94": [6.99, 10.07, 0.37], "Si95": [4.25, 1.71, 3.57], "Si96": [9.39, 8.5, 1.46], "Si97": [3.05, 5.73, 2.02], "Si98": [9.09, 7.19, 4.14], "Si99": [6.51, 7.19, 5.89], "Si100": [0.37, 1.46, 0.15], "Si101": [1.14, 0.17, 8.07], "Si102": [8.85, 5.76, 0.32], "Si103": [7.93, 2.86, 7.65], "Si104": [2.77, 6.66, 9.3], "Si105": [0.94, 7.31, 1.36], "Si106": [5.31, 7.75, 8.09], "Si107": [6.71, 4.64, 6.7], "Si108": [2.96, 9.94, 4.0], "Si109": [6.38, 4.36, 9.57], "Si110": [0.9, 7.96, 7.35], "Si111": [9.78, 5.19, 8.0], "Co112": [3.22, 4.07, 4.69]}}, "gap_in_hse06_ev": 4.48, "gap_in_r2scan_ev": 3.59, "levels": [{"charges": "+1/0", "above_valence_edge_in_hse06_ev": 0.0, "below_conduction_edge_in_hse06_ev": 4.47, "above_valence_edge_in_r2scan_ev": 0.06}, {"charges": "0/−1", "above_valence_edge_in_hse06_ev": 0.71, "below_conduction_edge_in_hse06_ev": 3.76, "above_valence_edge_in_r2scan_ev": 0.56, "notes_on_hse06": ["Here the spin changes on the atoms beside the Co, and hardly on the Co itself."]}, {"charges": "−1/−2", "above_valence_edge_in_hse06_ev": 1.8, "below_conduction_edge_in_hse06_ev": 2.68, "above_valence_edge_in_r2scan_ev": 1.44}, {"charges": "−2/−3", "above_valence_edge_in_hse06_ev": 3.73, "below_conduction_edge_in_hse06_ev": 0.75, "above_valence_edge_in_r2scan_ev": 2.85}], "vertical_levels": [{"from_charge": "0", "to_charge": "−1", "above_valence_edge_in_hse06_ev": 1.63, "below_conduction_edge_in_hse06_ev": 2.85}, {"from_charge": "−1", "to_charge": "−2", "above_valence_edge_in_hse06_ev": 2.5, "below_conduction_edge_in_hse06_ev": 1.97}, {"from_charge": "−2", "to_charge": "−1", "above_valence_edge_in_hse06_ev": 1.11, "below_conduction_edge_in_hse06_ev": 3.37}, {"from_charge": "−2", "to_charge": "−3", "above_valence_edge_in_hse06_ev": 5.15, "below_conduction_edge_in_hse06_ev": -0.68, "notes_on_hse06": ["Here it lies within the conduction band."]}, {"from_charge": "−3", "to_charge": "−2", "above_valence_edge_in_hse06_ev": 2.67, "below_conduction_edge_in_hse06_ev": 1.81}], "u_by_charge_in_hse06_ev": {"−2": 1.93}, "states_in_hse06": [{"charge": "+1", "unpaired_electrons": 4, "carriers": "on or beside the defect", "lowest_of_the_charges_tried_at_fermi_levels": "below 0.00 eV", "formation_energy_in_r2scan_ev": 5.37, "correction_included_in_hse06_ev": 0.24, "bonds_of_the_added_Co": "N at 1.80, N at 1.83, N at 1.89, N at 1.90 Å", "atoms_with_most_spin": [{"atom": "Co112", "spin": 2.69}, {"atom": "N12", "spin": 0.56, "from_the_added_atom_angstrom": 1.9, "bonds": "Si at 1.70, Si at 1.72, Co at 1.90 Å"}, {"atom": "N55", "spin": 0.36, "from_the_added_atom_angstrom": 3.1, "bonds": "Si at 1.76, Si at 1.81, Si at 1.89 Å"}, {"atom": "N19", "spin": 0.31, "from_the_added_atom_angstrom": 1.8, "bonds": "Si at 1.73, Si at 1.74, Co at 1.80 Å"}], "other_minima": [{"uncorrected_energy_over_this_in_hse06_ev": -0.5, "unpaired_electrons": 2, "carriers": "some trapped elsewhere in the film"}, {"uncorrected_energy_over_this_in_hse06_ev": -0.5, "unpaired_electrons": 4, "carriers": "some trapped elsewhere in the film"}, {"uncorrected_energy_over_this_in_hse06_ev": -0.07, "unpaired_electrons": 4, "carriers": "some trapped elsewhere in the film"}, {"uncorrected_energy_over_this_in_hse06_ev": 0.03, "unpaired_electrons": 2}, {"uncorrected_energy_over_this_in_hse06_ev": 0.07, "unpaired_electrons": 0}, {"uncorrected_energy_over_this_in_hse06_ev": 0.07, "unpaired_electrons": 2, "carriers": "some trapped elsewhere in the film"}], "unpaired_electrons_tried_in_either_method": [0, 2, 4], "starts": {"HSE06": 12, "r²SCAN": 20}, "largest_force_ev_per_angstrom": 0.015, "relaxed_positions_of_atoms_that_moved_over_0.15_angstrom": {"N12": [2.84, 2.63, 3.66], "N39": [4.02, 5.46, 3.6]}}, {"charge": "0", "unpaired_electrons": 3, "carriers": "on or beside the defect", "lowest_of_the_charges_tried_at_fermi_levels": "above 0.00 eV and below 0.71 eV", "formation_energy_in_r2scan_ev": 5.43, "bonds_of_the_added_Co": "N at 1.77, N at 1.87, N at 1.89, N at 2.02 Å", "atoms_with_most_spin": [{"atom": "Co112", "spin": 2.87}, {"atom": "N39", "spin": -0.4, "from_the_added_atom_angstrom": 1.8, "bonds": "Si at 1.69, Co at 1.77 Å"}, {"atom": "N12", "spin": 0.17, "from_the_added_atom_angstrom": 1.9, "bonds": "Si at 1.68, Si at 1.70, Co at 1.89 Å"}, {"atom": "N24", "spin": 0.16, "from_the_added_atom_angstrom": 1.9, "bonds": "Si at 1.70, Si at 1.71, Co at 1.87 Å"}], "other_minima": [{"uncorrected_energy_over_this_in_hse06_ev": 0.08, "unpaired_electrons": 5, "carriers": "some trapped elsewhere in the film"}, {"uncorrected_energy_over_this_in_hse06_ev": 0.22, "unpaired_electrons": 1}, {"uncorrected_energy_over_this_in_hse06_ev": 0.29, "unpaired_electrons": 1, "carriers": "some trapped elsewhere in the film"}], "unpaired_electrons_tried_in_either_method": [1, 3, 5], "starts": {"HSE06": 5, "r²SCAN": 23}, "largest_force_ev_per_angstrom": 0.026, "relaxed_positions_of_atoms_that_moved_over_0.15_angstrom": {"N8": [1.56, 6.45, 2.61], "N12": [2.71, 2.51, 3.81], "N19": [1.47, 5.06, 4.91], "N25": [1.56, 7.04, 6.18], "N30": [0.01, 8.06, 4.44], "N39": [4.16, 5.54, 4.06], "N45": [2.1, 6.57, 0.22], "Si79": [5.8, 5.94, 3.91], "Si82": [1.5, 7.01, 4.36], "Si97": [2.84, 5.76, 1.61]}}, {"charge": "−1", "unpaired_electrons": 4, "carriers": "on or beside the defect", "lowest_of_the_charges_tried_at_fermi_levels": "above 0.71 eV and below 1.80 eV", "formation_energy_in_r2scan_ev": 5.98, "correction_included_in_hse06_ev": 0.13, "bonds_of_the_added_Co": "N at 1.81, N at 1.88, N at 1.94, N at 2.02 Å", "atoms_with_most_spin": [{"atom": "Co112", "spin": 2.99}, {"atom": "N39", "spin": 0.35, "from_the_added_atom_angstrom": 1.8, "bonds": "Si at 1.70, Co at 1.81, Si at 1.95 Å"}, {"atom": "N24", "spin": 0.16, "from_the_added_atom_angstrom": 1.9, "bonds": "Si at 1.69, Si at 1.70, Co at 1.88 Å"}, {"atom": "N12", "spin": 0.14, "from_the_added_atom_angstrom": 1.9, "bonds": "Si at 1.67, Si at 1.69, Co at 1.94 Å"}], "other_minima": [{"uncorrected_energy_over_this_in_hse06_ev": 0.26, "unpaired_electrons": 2}], "unpaired_electrons_tried_in_either_method": [0, 2, 4], "starts": {"HSE06": 3, "r²SCAN": 16}, "largest_force_ev_per_angstrom": 0.011, "relaxed_positions_of_atoms_that_moved_over_0.15_angstrom": {"N12": [2.71, 2.51, 3.82], "N19": [1.47, 5.06, 4.96], "N25": [1.56, 7.05, 6.23], "N30": [-0.01, 8.06, 4.49], "N39": [4.01, 5.44, 3.62], "Si82": [1.48, 7.03, 4.42]}}, {"charge": "−2", "unpaired_electrons": 3, "carriers": "on or beside the defect", "lowest_of_the_charges_tried_at_fermi_levels": "above 1.80 eV and below 3.73 eV", "formation_energy_in_r2scan_ev": 7.42, "correction_included_in_hse06_ev": 0.68, "bonds_of_the_added_Co": "N at 1.91, N at 1.92, N at 1.99, N at 2.06 Å", "atoms_with_most_spin": [{"atom": "Co112", "spin": 2.61}], "other_minima": [{"uncorrected_energy_over_this_in_hse06_ev": 0.9, "unpaired_electrons": 1}], "unpaired_electrons_tried_in_either_method": [1, 3], "starts": {"HSE06": 2, "r²SCAN": 16}, "largest_force_ev_per_angstrom": 0.012, "relaxed_positions_of_atoms_that_moved_over_0.15_angstrom": {"N12": [2.67, 2.47, 3.83], "N19": [1.35, 5.14, 4.96], "N24": [4.02, 3.64, 6.34], "N25": [1.64, 7.07, 6.24], "N30": [-0.03, 8.04, 4.52], "N39": [3.99, 5.49, 3.63], "Si81": [0.03, 4.36, 4.23], "Si82": [1.47, 7.01, 4.42]}}, {"charge": "−3", "unpaired_electrons": 2, "carriers": "on or beside the defect", "lowest_of_the_charges_tried_at_fermi_levels": "above 3.73 eV", "formation_energy_in_r2scan_ev": 10.27, "correction_included_in_hse06_ev": 1.59, "bonds_of_the_added_Co": "N at 1.85, N at 2.02, N at 2.08, N at 2.10, Si at 2.28 Å", "atoms_with_most_spin": [{"atom": "Co112", "spin": 2.08}, {"atom": "Si89", "spin": -0.15, "from_the_added_atom_angstrom": 2.3, "bonds": "N at 1.70, N at 1.79, N at 1.83, N at 1.84, Co at 2.28 Å"}], "other_minima": [{"uncorrected_energy_over_this_in_hse06_ev": 0.24, "unpaired_electrons": 4, "carriers": "some trapped elsewhere in the film"}], "unpaired_electrons_tried_in_either_method": [0, 2, 4], "starts": {"HSE06": 2, "r²SCAN": 18}, "largest_force_ev_per_angstrom": 0.043, "relaxed_positions_of_atoms_that_moved_over_0.15_angstrom": {"N12": [2.65, 2.53, 3.92], "N15": [9.19, 5.33, 3.84], "N19": [1.18, 5.23, 4.88], "N22": [0.23, 3.4, 2.69], "N23": [2.91, 5.61, 8.05], "N24": [4.13, 3.64, 6.37], "N25": [1.74, 7.05, 6.23], "N30": [-0.04, 8.03, 4.53], "N39": [3.92, 5.52, 3.7], "Si69": [1.89, 2.99, 2.52], "Si81": [-0.07, 4.39, 4.21], "Si82": [1.45, 7.0, 4.42], "Si89": [1.81, 5.39, 6.59], "Si95": [4.09, 1.75, 3.68], "Co112": [3.03, 4.28, 5.02]}}]}